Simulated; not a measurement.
{"formula": "TiV3O8", "space_group": "Cc", "property": "dielectric response", "method": {"name": "r²SCAN+U (U = 1.4 eV on Ti and 1 eV on V) finite displacements for the vibrations and the Born charges, by forces and Berry phases, and HSE06 perturbation theory for the electronic permittivity, at 0 K, in its magnetic order", "program": "dft", "known_error": "In our tests of this method on magnetic insulators in which HSE06 gave a value, most of them with a U, the electronic permittivity was typically 5% from the measured one (12 crystals, whose mean errors reached 10%), and the static one typically 7% (15, many measured at room temperature, whose mean errors reached 21%)."}, "notes": ["Perturbation theory here doesn't take r²SCAN with spin, so the electronic permittivity is HSE06's, on the same structure.", "The indices and the reflectance, at normal incidence, hold well below the gap and above the vibrations, and the polarisability is by Clausius and Mossotti's relation. A single permittivity is a mean over directions, and the single index and the reflectance follow from the mean electronic permittivity. The principal indices are listed lowest first, and the birefringence is their spread.", "Tensors have x along a and y in the plane of a and b, and a Born tensor is that of the atom at its site's listed position, with a row for each direction of the field. An element's sites are numbered in the structure's order.", "The listed frequencies are harmonic, at Γ and transverse, with each degenerate set given once. Stability away from Γ wasn't calculated.", "The static permittivity is for a cell that keeps its shape, so it leaves out any part from a piezoelectric strain.", "The remaining notes are on the crystal's structure and ground state.", "r²SCAN+U can choose the wrong magnetic order, or give one to a crystal that really has none.", "A U can give moments to a compound with one d electron that really has none, as it does the metal SrVO₃, and VO₂, whose ions really pair."], "caution": "Some of these results are doubtful; see the notes after them.", "values": {"static_permittivity": 18.4, "electronic_permittivity": 5.33, "ionic_permittivity": 13.1, "refractive_index": 2.31, "principal_refractive_indices": [2.268, 2.291, 2.362], "birefringence": 0.094, "reflectance_below_the_gap": 0.156, "electronic_polarisability_Å3_per_formula_unit": 19.6, "static_permittivity_tensor": [[17.2, 0, -1.3], [0, 18.5, 0], [-1.3, 0, 19.5]], "electronic_permittivity_tensor": [[5.5, 0, 0.17], [0, 5.25, 0], [0.17, 0, 5.22]], "born_charges_e": [{"site": "Ti", "mean": 5.39, "tensor": [[5.12, -0.02, 0.42], [0.44, 5.05, -0.35], [0.35, -0.01, 5.99]]}, {"site": "V1", "mean": 5.21, "tensor": [[5.39, -1.2, -0.02], [-0.64, 6.0, -0.18], [-0.32, 0.66, 4.23]]}, {"site": "V2", "mean": 5.28, "tensor": [[5.69, -1.4, -0.27], [-0.39, 5.8, 0.2], [0.06, 1.81, 4.36]]}, {"site": "V3", "mean": 4.24, "tensor": [[4.14, -0.51, 0.66], [0.51, 4.5, -0.44], [0.2, 0.45, 4.08]]}, {"site": "O1", "mean": -2.69, "tensor": [[-1.53, -0.95, 0.43], [-0.45, -4.93, 0.32], [0.61, 0.55, -1.62]]}, {"site": "O2", "mean": -2.82, "tensor": [[-2.08, 0.01, 0.34], [-0.02, -4.18, 0.13], [0.38, 0.04, -2.21]]}, {"site": "O3", "mean": -2.72, "tensor": [[-2.72, 0.31, 0.77], [0.15, -0.94, 0.08], [0.82, -0.19, -4.49]]}, {"site": "O4", "mean": -2.15, "tensor": [[-3.23, 0.59, -0.1], [0.3, -0.83, 0.38], [0.32, -0.27, -2.39]]}, {"site": "O5", "mean": -2.67, "tensor": [[-2.03, 0.08, 0.11], [0.02, -3.92, 0.15], [0.36, -0.06, -2.05]]}, {"site": "O6", "mean": -2.83, "tensor": [[-1.69, -0.87, 0.99], [-0.39, -4.72, 0.51], [0.96, 1.11, -2.09]]}, {"site": "O7", "mean": -1.88, "tensor": [[-3.03, 0.19, -1.3], [-0.27, -0.88, -0.09], [-1.73, -0.02, -1.73]]}, {"site": "O8", "mean": -2.35, "tensor": [[-4.03, -0.24, -2.02], [0.17, -0.94, 0], [-2.01, -0.18, -2.09]]}], "infrared_active_frequencies_cm-1": [99, 114, 124, 147, 161, 171, 172, 178, 186, 197, 201, 203, 208, 229, 241, 245, 248, 253, 260, 261, 266, 274, 276, 285, 288, 293, 296, 303, 313, 316, 321, 329, 329, 339, 353, 356, 357, 371, 392, 410, 411, 440, 444, 448, 449, 465, 469, 474, 491, 496, 515, 515, 530, 547, 573, 577, 593, 633, 641, 657, 667, 678, 696, 719, 752, 850, 866, 893, 923], "permittivity_that_each_adds": [0.01, 0.18, 0.0, 0.03, 0.07, 0.02, 0.0, 0.02, 0.04, 0.21, 0.58, 0.11, 0.04, 0.0, 0.15, 0.31, 0.09, 0.2, 1.14, 0.01, 0.18, 0.14, 0.13, 0.07, 0.02, 0.0, 0.79, 0.05, 0.17, 0.44, 0.32, 0.0, 0.44, 0.13, 0.51, 0.05, 0.0, 0.06, 0.54, 0.11, 0.03, 0.0, 0.54, 0.38, 0.16, 0.03, 0.47, 0.28, 0.14, 0.49, 2.0, 0.0, 0.15, 0.0, 0.05, 0.0, 0.02, 0.0, 0.1, 0.0, 0.2, 0.11, 0.07, 0.09, 0.0, 0.26, 0.0, 0.1, 0.0], "other_optical_frequencies_cm-1": [], "highest_polar_longitudinal_frequency_cm-1": 984}, "structure": {"cell": {"a": 14.854, "b": 3.713, "c": 12.198, "beta": 124.21}, "sites": [["Ti", "4a", 0, 0.2423, 0], ["V", "4a", 0.0187, 0.3023, 0.3102], ["V", "4a", 0.2085, 0.2002, 0.2955], ["V", "4a", 0.2268, 0.2585, 0.6087], ["O", "4a", 0.0098, 0.2451, 0.8318], ["O", "4a", 0.0329, 0.2577, 0.486], ["O", "4a", 0.0462, 0.2439, 0.1798], ["O", "4a", 0.1757, 0.2505, 0.4225], ["O", "4a", 0.1894, 0.2417, 0.1141], ["O", "4a", 0.2104, 0.2595, 0.7624], ["O", "4a", 0.3602, 0.2538, 0.6851], ["O", "4a", 0.36, 0.2524, 0.4169]], "relaxed_in": "r²SCAN+U (U = 1.4 eV on Ti and 1 eV on V)", "starting_structure": "a calculated one from the Alexandria database"}, "ground_state": {"method": "r²SCAN+U", "program": "dft", "energy_above_hull_meV_per_atom": 22, "magnetic_order": "ferromagnetic", "kind_of_order_is_decided_in_this_method": false}, "notes_on_the_results": {"notes": ["Of the 13.1 that the ions add to the mean permittivity, 2.00 comes from the vibration at 515 cm⁻¹ (kinetic energy 81% O and 14% V) and 1.14 from that at 260 cm⁻¹ (78% O and 15% V). The lowest vibration that adds 0.1 or more is at 114 cm⁻¹ (56% V, 34% O and 11% Ti), and adds 0.18. The polar vibrations' mean frequency, weighted by what each adds and taken over inverse squares, is 311 cm⁻¹.", "The lowest optical vibration's kinetic energy is 49% V, 40% O and 11% Ti, and the highest one's 79% O and 19% V.", "Where the gap without exact exchange is narrow or closed, as it is here, HSE06's electronic permittivity can be far off.", "For comparison, the crystal was relaxed again and calculated wholly in PBEsol, with a U of 2.4 eV on V. Its volume there is 0.8% smaller. Its gap on the k-mesh is then 0.31 eV. That gives a mean electronic permittivity of 7.70 and a static one of 21.2, with the lowest vibration at 101 cm⁻¹. That relaxation, and any run in PBEsol with phonons or Berry phases, count in this record's times, but not in its values.", "The remaining notes are on the crystal's structure and ground state.", "The magnetic order is undecided, since the lowest states are too close to rank with confidence.", "The gap depends on the order: in r²SCAN+U and on the same k-points, another state, with opposed spins and no net moment, has a gap that is 0.25 eV wider."]}, "run_times": {"this_property": ["r²SCAN+U finite-difference Γ-point phonons with their ground state (24 atoms, 108 k-points, spin-polarised): 32 min on 16 vCPUs (AMD EPYC).", "r²SCAN+U single point with Berry-phase polarisation (24 atoms, 10×10×10 k-mesh, spin-polarised): 4.0 min on 16 vCPUs (AMD EPYC).", "r²SCAN+U single point with Berry-phase polarisation, 72 runs (24 atoms, 10×10×10 k-mesh, spin-polarised): 3.2 to 5.1 min each on 32 vCPUs (AMD EPYC), summing to 4.9 h.", "HSE06 single point (24 atoms, 36 k-points, spin-polarised): 7.1 min on 16 vCPUs (AMD EPYC).", "HSE06 DFPT permittivity and Born charges with their ground state (24 atoms, 36 k-points, further k-points of its own for the field's response, spin-polarised): 8.4 min on 32 vCPUs (AMD EPYC).", "PBEsol+U single point, 4 runs (24 atoms, spin-polarised): from 15 s (20 k-points, light settings) to 23 s (36 k-points) on 4 vCPUs (AMD EPYC), summing to 76 s.", "PBEsol+U single point, 2 runs (24 atoms, spin-polarised): 26 s (144 k-points) and 29 s (160 k-points) on 16 vCPUs (AMD EPYC).", "PBEsol+U search for the lowest filling of the orbitals, 2 runs (24 atoms, 16 k-points, spin-polarised, light settings): 17 to 70 s each on 4 vCPUs (AMD EPYC).", "PBEsol+U relaxation (24 atoms, 80 k-points, spin-polarised, 7 steps): 38 s on 16 vCPUs (AMD EPYC).", "PBEsol+U single point with band energies, 3 runs (24 atoms, 144 k-points, spin-polarised): from 37 s (bands at 40 k-points) to 54 s (bands at 157 k-points) on 16 vCPUs (AMD EPYC), summing to 2.2 min.", "PBEsol+U DFPT Γ-point phonons, permittivity and Born charges with their ground state (24 atoms, 108 k-points, further k-points of its own for the field's response, spin-polarised): 5.8 min on 16 vCPUs (AMD EPYC).", "Together these used 174 vCPU-hours."]}}